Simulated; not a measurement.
{"property": "how strain changes a point defect's energies", "host": "fcc Cu", "formula": "Cu", "defect": "vanadium on a site of Cu", "symbol": "V_Cu", "method": "Plane-wave PAW DFT, in a supercell of 108 sites with 6×6×6 k-points, Methfessel–Paxton smearing of 0.2 eV and the defect's own symmetry, at 0 K and without vibrations, dispersion or spin–orbit coupling. It started on that site and was rattled and relaxed, and no other site was searched. PBEsol relaxed the atoms to 0.005 eV/Å without strain, and to 0.01 at each strain of the series. r²SCAN and RPBE each moved the atoms again, without strain. Each method has its own lattice and elastic constants, and its cutoff's middle is 390 eV in PBEsol, 450 eV in r²SCAN and 390 eV in RPBE. Each relaxed cell was searched for lower electronic states of that symmetry. A strained one starts from the unstrained structure and magnetic order, so another form may come lower under strain. Dipoles come from the stress less the perfect supercell's, averaged over the defect's own symmetry.", "known_error": "On about 4×4×4 k-points the main method (PBEsol, or RPBE in Fe, Co and Ni) missed 63 measured volumes of solutes and vacancies in elemental metals by just over 25% of their mean size on average, with every clear sign right, which narrowly fails a mark that was set beforehand. It was worst in iron and for both vacancies that were checked, whose contractions came out about twice the measured ones. No compound was checked. The series' departures from straight lines depend on the k-mesh, and are unsure.", "definitions": "Strain and stress are positive in tension. The conventional cell's a lies along x and its b in the plane of x and y, and tensors are listed as xx, yy, zz, yz, xz and xy. The elastic dipole is minus the formation energy's slope in the strain, with the atoms' chemical potentials fixed. The relaxation volume is that energy's slope in the pressure, where 1 Å³ is 6.24 meV/GPa. It's the crystal's change of volume at a fixed number of sites. An atom's listed neighbours are only its nearest, and may leave out bonds that are over about a tenth longer. Under biaxial strain the crystal is a film on the named plane with a free face, and under uniaxial stress a bar along the named direction with free sides, both by linear elasticity.", "notes": [], "host_crystal": {"space_group": "Fm-3m", "a_b_c_Å": {"PBEsol": [3.563, 3.563, 3.563], "r²SCAN": [3.576, 3.576, 3.576], "RPBE": [3.673, 3.673, 3.673]}, "volume_per_atom_Å3": {"PBEsol": 11.31, "r²SCAN": 11.43, "RPBE": 12.39}, "bulk_modulus_GPa": {"PBEsol": 168, "r²SCAN": 163, "RPBE": 124}, "elastic_constants_in_PBEsol_GPa": {"C11": 210, "C12": 148, "C44": 93}}, "structure_in_PBEsol": {"point_group_within_0.04_Å": "m-3m", "in_words": "One V has 12 Cu at 2.54 Å, and lies on a site of Cu, which in the perfect crystal has 12 neighbours at a mean 2.52 Å. The largest moments, in μB, are 1.49 on V.", "nearest_atoms_Å": ["V 0.00 0.00 0.00", "Cu 1.80 1.80 0.00", "Cu 1.80 0.00 1.80", "Cu 1.80 0.00 -1.80", "Cu -1.80 1.80 0.00", "Cu -1.80 -1.80 0.00", "Cu 0.00 -1.80 -1.80", "Cu -1.80 0.00 1.80", "Cu 0.00 1.80 1.80", "Cu 0.00 -1.80 1.80", "Cu 1.80 -1.80 0.00", "Cu -1.80 0.00 -1.80", "Cu 0.00 1.80 -1.80"]}, "change_in_the_cell's_moment_μB": {"PBEsol": 2.3, "r²SCAN": 2.8, "RPBE": 2.8}, "guest's_moment_μB": {"PBEsol": 1.5, "r²SCAN": 2.0, "RPBE": 2.0}, "Bader_charges_and_volumes_in_PBEsol": "V +0.94 e and 10.3 Å³", "elastic_dipole_eV": {"PBEsol": [3.2, 3.2, 3.2, 0.0, 0.0, 0.0], "r²SCAN": [4.0, 4.0, 4.0, 0.0, 0.0, 0.0], "RPBE": [2.7, 2.7, 2.7, 0.0, 0.0, 0.0]}, "relaxation_volume_Å3": {"PBEsol": 3.0, "r²SCAN": 4.0, "RPBE": 3.5}, "slopes_of_the_formation_energy": {"meV_per_%_of_biaxial_strain": {"(1 1 1)": {"PBEsol": -40, "r²SCAN": -52, "RPBE": -36}}, "meV_per_%_of_strain_under_uniaxial_stress": {"[1 0 0]": {"PBEsol": -6, "r²SCAN": -7, "RPBE": -5}}}, "agreement_of_the_methods": "Each of the defect's volumes and slopes has 3 methods. Of the 2 that aren't close to zero, they agree on every sign, and their range is a median 28% of the largest size.", "series_in_PBEsol": {"hydrostatic_pressure": {"volume_change_%": [-1.5, 0.0, 1.5], "pressure_GPa": [2.62, 0.0, -2.42], "defect": {"change_in_formation_energy_meV": [48, 0, -46], "mean_distance_from_V_to_its_12_nearest_Cu_Å": [2.528, 2.541, 2.554]}}, "biaxial_strain_on_(1 1 1)": {"strain_%": [-2.0, -1.0, 0.0, 1.0, 2.0], "stress_GPa": [-7.39, -3.45, 0.0, 3.0, 5.59], "volume_change_per_unit_strain": 1.28, "defect": {"change_in_formation_energy_meV": [73, 38, 0, -42, -84], "mean_distance_from_V_to_its_12_nearest_Cu_Å": [2.519, 2.53, 2.541, 2.552, 2.563]}}, "uniaxial_stress_along_[1 0 0]": {"strain_%": [-1.0, 0.0, 1.0], "stress_GPa": [-0.84, 0.0, 0.92], "volume_change_per_unit_strain": 0.17, "defect": {"change_in_formation_energy_meV": [3, 0, -8], "mean_distance_from_V_to_its_12_nearest_Cu_Å": [2.54, 2.541, 2.543]}}}, "run_times": ["PBEsol relaxation, in the DFT code (108 atoms): 49 s on 32 vCPUs (AMD EPYC).", "PBEsol relaxation and search for lower states of the perfect supercell, in the DFT code (108 atoms): 97 s on 16 vCPUs (AMD EPYC).", "PBEsol relaxation and search for lower states, in the DFT code (108 atoms): 163 s on 32 vCPUs (AMD EPYC).", "PBEsol relaxations and searches for lower states under strain of the perfect supercell, in the DFT code, 3 runs (108 atoms): 188 to 778 s each on 16 vCPUs (AMD EPYC).", "PBEsol relaxations and searches for lower states under strain, in the DFT code, 3 runs (108 atoms): 260 to 2,075 s each on 32 vCPUs (AMD EPYC, Intel Xeon).", "r²SCAN relaxation and search for lower states of the perfect supercell, in the DFT code (108 atoms): 186 s on 16 vCPUs (AMD EPYC).", "r²SCAN relaxation and search for lower states, in the DFT code (108 atoms): 262 s on 32 vCPUs (AMD EPYC).", "RPBE relaxation and search for lower states of the perfect supercell, in the DFT code (108 atoms): 114 s on 16 vCPUs (AMD EPYC).", "RPBE relaxation and search for lower states, in the DFT code (108 atoms): 148 s on 32 vCPUs (AMD EPYC)."]}